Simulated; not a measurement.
{"formula": "YSc2AgC", "space_group": "P4/mmm", "property": "electric field gradients and quadrupole couplings", "method": {"name": "r²SCAN", "program": "dft", "known_error": "In our tests on 74 crystals, 83 quadrupole couplings of various elements lay typically 10% from the measured ones, and within 25% four times in five, though small ones can be far off."}, "notes": ["The gradients are for atoms at rest. Vzz is the tensor's principal value of largest size. A coupling is the size of eQVzz/h, for the isotope's tabulated quadrupole moment Q (Stone, IAEA, INDC(NDS)-0833, 2021)."], "caution": "Some of these results are doubtful; see the notes after them.", "structure": {"cell": {"a": 4.474, "c": 5.001}, "sites": [["Y", "1a", 0, 0, 0], ["Sc", "2e", 0, 0.5, 0.5], ["Ag", "1c", 0.5, 0.5, 0], ["C", "1b", 0, 0, 0.5]], "relaxed_in": "r²SCAN", "starting_structure": "a calculated one from the Alexandria database"}, "values": {"sites": {"Y": {"Vzz_1e21_V_per_m2": -18.0, "asymmetry": 0.0}, "Sc": {"Vzz_1e21_V_per_m2": -12.7, "asymmetry": 0.03, "Vzz_axis": "at right angles to c (towards a neighbouring C)", "isotope": "45Sc", "quadrupole_coupling_size_MHz": 67.8, "highest_NQR_line_MHz": 14.5}, "Ag": {"Vzz_1e21_V_per_m2": -12.0, "asymmetry": 0.0}, "C": {"Vzz_1e21_V_per_m2": 0.84, "asymmetry": 0.0}}}, "ground_state": {"method": "r²SCAN", "program": "dft", "energy_above_hull_meV_per_atom": 57, "magnetic_order": "none"}, "notes_on_the_results": {"notes": ["Among the atoms of Sc, Vzz lies along 2 different directions.", "At Y, Ag and C, a coarser mesh of k-points may change the gradient by up to a quarter, or by 0.04 × 10²¹ V/m² where it is small."]}, "run_times": {"this_property": ["r²SCAN single point with electric field gradients, 2 runs (5 atoms): 16 s (1,764 k-points) and 25 s (3,718 k-points) on 4 vCPUs (AMD EPYC)."]}}